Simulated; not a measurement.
{"conductor": "Rh (fcc)", "boundary": "Σ7 (321)[-111] symmetric tilt boundary", "disorientation_deg": 38.2, "guest": "Al", "series": ["The resistance that guests add to the Σ7 (321)[-111] symmetric tilt boundary of Rh (fcc)", "The resistance that Al adds to conductors' grain boundaries"], "method": "Landauer transmission at zero bias between two semi-infinite perfect crystals, from plane-wave PAW DFT in our DFT code, in r²SCAN, PBEsol and LAK (the meta-GGA of Lebeda, Aschebrock and Kümmel), all on one structure. The junction's potential comes from a slab of 96 atoms, with about 15 Å or more of each crystal, k-points that span 38 Å or more, a Gaussian smearing of 0.1 eV and no search for lower electronic states. Each crystal's potential comes from a bulk run of its own. The plane waves fade out smoothly around 450 eV in r²SCAN, 360 eV in PBEsol and 570 eV in LAK. The conductance per area, G, is averaged over the electrons' energies at 300 K, with the atoms at rest, and is summed over 455 inequivalent k-points in r²SCAN, which the program refined. With G₁ and G₂ the perfect crystals' ballistic conductances, the specific resistance is 1/G − (1/G₁ + 1/G₂)/2, a formula that takes the arriving electrons' directions to be randomised. 1 fΩ m² is 10⁻¹⁵ Ω m². Those sizes and methods are of the cell with 3.7 guests per nm². The clean boundary has the same cutoffs, in its own repeat.", "structure_found_by": "The clean boundary is flat, ordered and at 0 K. 1,778 trials on interatomic potentials, ranked by the learned potential PET-MAD, proposed its forms. r²SCAN relaxed the best in a periodic bicrystal, whose boundaries are about 12 Å apart, and this is the lowest that ended soundly, or the simplest that ties with it. It was then set between two perfect crystals at r²SCAN's lattice, which were held at the offset of that bicrystal's grains, and r²SCAN relaxed the 19 Å between them again, in a slab with about 7 Å or more of each. At 1.23 guests per nm², a learned potential proposed the guest's sites, r²SCAN relaxed 7 of them, and the lowest sound one was taken. Each denser cell starts from that site in a smaller repeat, with no new search, so it needn't be the lowest form at its coverage, and whether it would form wasn't calculated. Every cell was relaxed as a bicrystal with guests at one of its two boundaries, whose grains could part and slide, and then between perfect crystals as the clean one was. The guests are an ordered array, and not a random one. The dilute guest had no moment over 0.1 μB, so no cell has spin.", "tests": "On 15 ordered grain boundaries in 11 conductors, 25 Å of each crystal in the slab changed the resistance by at most 0.5%. Relaxing a region about 10 Å thicker around each of those boundaries changed its resistance by at most 2%. As a second code, SIESTA with TBtrans repeated 200 of our smaller ordered boundaries in PBEsol, on the same structures and by the same formula. Of those, 95 had a guest, and 183 were drawn at random. It gave no result on 2 more. Our DFT code's whole resistance differed from SIESTA's by a median 1.3%, and by at most 20%. In seven null tests, in which the guest was the host's own atom in a shaken supercell, the resistance came within 1.5% of the clean boundary's, and our margin for a real change is twice that. Without the refined run, what the guests add in the main method moved by a median 0.2% of the clean boundary's resistance, and by at most 3%, in 51 cells of 19 cases. A null test at copper's coherent twin was then 3.6% off, so without that run the margin is 7% at a boundary that reflects under a tenth.", "lab_check": "We found no usable measurement of what a known amount of an impurity adds to a boundary's resistance. On elemental metals' clean boundaries this method missed its lab check, as in earlier studies, since real polycrystals resisted up to several times as much.", "the_dilute_site": {"about": "In r²SCAN, PBEsol and RPBE, on r²SCAN's structures, scaled to each method's lattice, at a fixed length and at 0 K. A negative energy favours the boundary over the guest's lowest site in the bulk. In 20 tests, twice the area moved such an energy by about 0.04 eV on average (3 to 6% of the mean size), and by 0.2 eV at most. The lab check above isn't of these energies.", "sort": "in place of Rh", "distance_from_the_boundary's_plane_A": 0.51, "segregation_energy_eV": {"r²SCAN": -0.12, "PBEsol": -0.19, "RPBE": -0.14}}, "by_coverage": [{"guests_per_nm2": 1.23, "guests'_spacing_along_their_rows_and_between_those_A": [8.5, 9.6], "doubts": ["Some of these results are doubtful; see the notes after them."], "results": {"r²SCAN": {"specific_resistance_fOhm_m2": 0.495, "conductance_per_fOhm_m2": 1.078, "perfect_crystal's_ballistic_conductance_per_fOhm_m2": 2.31, "percent_of_channels_reflected": 53.4, "program's_estimate_of_the_k_sum's_error_in_the_conductance_percent": 0.8}, "PBEsol": {"specific_resistance_fOhm_m2": 0.5, "conductance_per_fOhm_m2": 1.069, "perfect_crystal's_ballistic_conductance_per_fOhm_m2": 2.3, "percent_of_channels_reflected": 53.4, "program's_estimate_of_the_k_sum's_error_in_the_conductance_percent": 0.9}, "LAK": {"specific_resistance_fOhm_m2": 0.486, "conductance_per_fOhm_m2": 1.092, "perfect_crystal's_ballistic_conductance_per_fOhm_m2": 2.33, "percent_of_channels_reflected": 53.1, "program's_estimate_of_the_k_sum's_error_in_the_conductance_percent": 0.8}}, "clean_boundary's_specific_resistance_fOhm_m2": {"r²SCAN": 0.503, "PBEsol": 0.507, "LAK": 0.495}, "added_resistance_fOhm_m2": {"r²SCAN": -0.008, "PBEsol": -0.007, "LAK": -0.008}, "added_as_percent_of_the_clean": {"r²SCAN": -2, "PBEsol": -1, "LAK": -2}, "agreement": "The change is within our margin of 3% in every method.", "in_r²SCAN": {"guest's_neighbours_within_1.25_times_its_shortest_bonds_A": {"Rh": [2.44, 2.49, 2.51, 2.53, 2.55, 2.57, 2.61, 2.62, 2.71]}, "widening_over_the_clean_boundary_A": -0.02, "grains'_slide_from_the_start_A": 0.02, "largest_change_in_a_distance_under_3.5_A_from_the_start_A": 0.02, "guest's_Bader_charge_e": 2.09}, "notes_on_the_results": {"doubts": ["In r²SCAN and PBEsol and LAK this cell or the clean one lacks the second, refined self-consistent run, so their difference is less sure."]}}, {"guests_per_nm2": 3.7, "guests'_spacing_along_their_rows_and_between_those_A": [4.7, 5.8], "doubts": ["Some of these results are doubtful; see the notes after them."], "results": {"r²SCAN": {"specific_resistance_fOhm_m2": 0.495, "conductance_per_fOhm_m2": 1.077, "perfect_crystal's_ballistic_conductance_per_fOhm_m2": 2.31, "percent_of_channels_reflected": 53.4, "program's_estimate_of_the_k_sum's_error_in_the_conductance_percent": 0.9}, "PBEsol": {"specific_resistance_fOhm_m2": 0.501, "conductance_per_fOhm_m2": 1.068, "perfect_crystal's_ballistic_conductance_per_fOhm_m2": 2.3, "percent_of_channels_reflected": 53.5, "program's_estimate_of_the_k_sum's_error_in_the_conductance_percent": 0.9}, "LAK": {"specific_resistance_fOhm_m2": 0.489, "conductance_per_fOhm_m2": 1.088, "perfect_crystal's_ballistic_conductance_per_fOhm_m2": 2.33, "percent_of_channels_reflected": 53.2, "program's_estimate_of_the_k_sum's_error_in_the_conductance_percent": 0.8}}, "clean_boundary's_specific_resistance_fOhm_m2": {"r²SCAN": 0.503, "PBEsol": 0.507, "LAK": 0.495}, "added_resistance_fOhm_m2": {"r²SCAN": -0.008, "PBEsol": -0.006, "LAK": -0.005}, "added_as_percent_of_the_clean": {"r²SCAN": -2, "PBEsol": -1, "LAK": -1}, "agreement": "The change is within our margin of 3% in every method.", "in_r²SCAN": {"guest's_neighbours_within_1.25_times_its_shortest_bonds_A": {"Rh": [2.38, 2.39, 2.46, 2.48, 2.55, 2.57, 2.58, 2.71, 2.77]}, "widening_over_the_clean_boundary_A": -0.03, "grains'_slide_from_the_start_A": 1.02, "largest_change_in_a_distance_under_3.5_A_from_the_start_A": 0.93, "guest's_Bader_charge_e": 2.12}, "notes_on_the_results": {"doubts": ["From its start at the searched site the grains slid by 1.0 Å, and neighbours' distances changed by up to 0.9 Å. So the boundary has changed its form, and the added resistance includes that.", "In r²SCAN and PBEsol and LAK this cell or the clean one lacks the second, refined self-consistent run, so their difference is less sure."]}}], "the_boundary": {"about": "In r²SCAN, for the clean boundary in the periodic bicrystal. A bond joins atoms within 3.24 Å. An atom is disturbed if its neighbours lie, as a root mean square, over a tenth of the shortest bond from their places in either grain.", "lattice_constants_A": [3.801, 3.801, 3.801], "energy_J_m2": 1.349, "excess_volume_A3_per_A2": 0.25, "repeat's_area_A2": 27.0, "the_boundary's_plane_is": "a glide plane", "disturbed_atoms_per_nm2": 37.0, "net_bonds_missing_per_nm2": 22.2, "shortest_distances_A": {"bicrystal": {"Rh–Rh": 2.48}, "bulk": {"Rh–Rh": 2.69}}}, "structure_at_3.7_guests_per_nm2": {"guest's_place_among_the_atoms_between_counted_from_0": 17, "repeat_in_the_plane_A": [[4.3886, 4.1051, 0.0], [-2.1943, 4.1051, 0.0]], "lower_crystal": {"fills_the_heights_below_A": 3.164, "vectors_A": [[-2.1943, 4.1051, 0.0], [-4.3886, -4.1051, 0.0], [0.0, -2.639, 0.5079]], "atoms_A": [["Rh", 0.536, 3.384, 5.957]]}, "atoms_between_A": [["Rh", 0.531, 4.267, 3.421], ["Rh", 0.528, 1.629, 3.931], ["Rh", -1.667, 3.095, 4.427], ["Rh", 2.725, 4.567, 4.956], ["Rh", 0.526, 6.037, 5.434], ["Rh", 0.532, 3.39, 5.959], ["Rh", 0.543, 0.752, 6.47], ["Rh", 2.735, 6.335, 6.947], ["Rh", 2.737, 3.674, 7.492], ["Rh", 0.538, 5.129, 7.961], ["Rh", 0.544, 2.482, 8.518], ["Rh", -1.684, 3.98, 9.041], ["Rh", 2.73, 5.482, 9.471], ["Rh", 2.744, 2.732, 10.023], ["Rh", 0.531, 4.215, 10.43], ["Rh", 0.77, 1.701, 11.493], ["Rh", -1.634, 3.048, 11.674], ["Al", 2.908, 4.575, 11.68], ["Rh", 0.435, 4.216, 12.883], ["Rh", 2.609, 2.697, 13.247], ["Rh", 2.595, 5.48, 13.863], ["Rh", -1.795, 3.983, 14.252], ["Rh", 0.425, 2.478, 14.8], ["Rh", 0.408, 5.124, 15.354], ["Rh", 2.619, 3.668, 15.815], ["Rh", 2.612, 6.325, 16.366], ["Rh", 0.418, 0.741, 16.838], ["Rh", 0.412, 3.377, 17.351], ["Rh", 0.406, 6.025, 17.875], ["Rh", 2.607, 4.558, 18.354], ["Rh", 2.603, 7.196, 18.89], ["Rh", 0.41, 1.628, 19.387], ["Rh", 0.408, 4.26, 19.886], ["Rh", 2.607, 2.798, 20.4], ["Rh", 2.601, 5.429, 20.902], ["Rh", -1.781, 3.965, 21.42]], "upper_crystal": {"fills_the_heights_above_A": 21.669, "vectors_A": [[2.1943, -4.1051, 0.0], [4.3886, 4.1051, 0.0], [0.0, 2.639, 0.5079]], "atoms_A": [["Rh", 2.61, 7.186, 18.875]]}}, "run_times": ["r²SCAN relaxation between two leads, in our DFT code (64 atoms): 12 s on one H200.", "r²SCAN relaxation of a bicrystal and its third vector, in our DFT code, 2 runs (144 atoms): 113 to 133 s each on 32 vCPUs (Intel Xeon).", "r²SCAN relaxation between two leads, in our DFT code, 2 runs (64 to 192 atoms): 112 to 417 s each on 32 vCPUs (AMD EPYC, Intel Xeon).", "r²SCAN transmission in our DFT code, 2 runs (96 to 288 atoms): 884 to 15,557 s each on 32 vCPUs (Intel Xeon).", "PBEsol transmission in our DFT code, 3 runs (96 to 288 atoms): 716 to 5,254 s each on 32 vCPUs (AMD EPYC, Intel Xeon).", "LAK transmission in our DFT code, in which at least one calculation stopped for want of memory: 1,193 s on 32 vCPUs (Intel Xeon).", "LAK transmission in our DFT code (288 atoms): 464 s on one H100.", "r²SCAN transmission in our DFT code (96 atoms): 62 s on one H100.", "LAK transmission in our DFT code, 2 runs (96 atoms): 832 to 1,470 s each on 32 vCPUs (AMD EPYC 9755, Intel Xeon).", "r²SCAN relaxation of a bicrystal and its third vector, in our DFT code, 2 runs (48 atoms): 108 to 296 s each on 16 vCPUs (Intel Xeon, Intel Xeon 6975P-C)."]}